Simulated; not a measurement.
{"formula": "CaMnAs2O7", "space_group": "P2_1/c", "property": "band gap and magnetic moments under pressure", "method": {"name": "r²SCAN+U (U = 1.7 eV on Mn), from cells of slightly less and more volume with the shape and atoms relaxed, at 0 K", "program": "dft", "known_error": "In our tests of r²SCAN on nine mostly stiff crystals without moments, the gap's dE/d ln V was on average 1.0 eV from the measured one and its dE/dP 7 meV per GPa, though a soft crystal's error per GPa can be many times that, and those tests say nothing of a magnet's slopes."}, "notes": ["The remaining notes are on the crystal's structure and ground state.", "In our tests on oxides of divalent Mn or Ni, the gap in r²SCAN with a U was mostly too narrow, by up to 1.8 eV.", "r²SCAN+U can choose the wrong magnetic order, or give one to a crystal that really has none."], "caution": "Some of these results are doubtful; see the notes after them.", "structure": {"cell": {"a": 7.53, "b": 9.101, "c": 9.624, "beta": 112.33}, "sites": [["Ca", "4e", 0.2391, 0.0662, 0.0905], ["Mn", "4e", 0.3042, 0.0591, 0.6865], ["As", "4e", 0.0707, 0.7357, 0.7582], ["As", "4e", 0.4723, 0.7111, 0.0385], ["O", "4e", 0.0473, 0.6235, 0.6151], ["O", "4e", 0.1284, 0.2373, 0.7029], ["O", "4e", 0.1509, 0.5961, 0.2497], ["O", "4e", 0.2434, 0.6513, 0.9192], ["O", "4e", 0.3761, 0.214, 0.551], ["O", "4e", 0.4647, 0.6194, 0.6042], ["O", "4e", 0.4808, 0.0814, 0.33]], "relaxed_in": "r²SCAN+U (U = 1.7 eV on Mn)", "starting_structure": "a calculated one from the Materials Project"}, "values": {"gap_slope_with_pressure_meV_per_GPa": null, "gap_slope_with_log_volume_eV": null, "least_direct_gap_slope_with_log_volume_eV": null, "log_moment_slope_with_log_volume": null, "hydrostatic_bulk_modulus_GPa": null}, "ground_state": {"method": "r²SCAN+U", "program": "dft", "energy_above_hull_meV_per_atom": 6, "band_gap_eV": 2.55, "magnetic_order": "antiferromagnetic"}, "notes_on_the_results": {"notes": ["Under pressure the structure rearranges, with atoms moving by up to 0.14 Å, so the numbers that follow may be far off, and don't count as results. With 2% less and more volume (steps of 0.02 in ln V), and the shape and atoms relaxed, in the same magnetic order, the pressure changes by +1.18 and −1.45 GPa, which is a bulk modulus of 65.8 GPa. Each 1% of volume changes a by 0.15%, b by 0.31% and c by 0.54%, and the angles too. The r²SCAN+U gap changes by −95 meV when squeezed and by +79 meV when stretched. Those make no single slope. The squeezed side alone gives a dE/d ln V of 4.75 eV and the stretched side 3.93, and neither counts as a result. The least direct gap changes by −95 meV when squeezed and by +80 meV when stretched. Those make no single slope. The squeezed side alone gives a dE/d ln V of 4.77 eV and the stretched side 3.98, and neither counts as a result. The integral of the spin density's size, which is 0.45 μB per atom, changes by −0.07% when squeezed and by +0.07% when stretched, so d ln m/d ln V is 0.03.", "The remaining notes are on the crystal's structure and ground state.", "In rougher runs, whose k-points may differ, another magnetic order lies only 1.8 meV per Mn above the one that is given, and has a gap in r²SCAN+U that is about 0.3 eV narrower."]}, "run_times": {"this_property": ["r²SCAN+U relaxation in a fixed cell, 9 runs (88 atoms, 36 k-points, spin-polarised): from 3.1 min (6 steps) to 8.9 min (5 steps) on 16 vCPUs, summing to 61 min.", "r²SCAN+U single point with band energies, 3 runs (88 atoms, 36 k-points, spin-polarised): from 2.9 min (bands at 32 k-points) to 4.3 min (bands at 33 k-points) on 16 vCPUs (Intel Xeon), summing to 11 min.", "Together these used 19 vCPU-hours."]}}